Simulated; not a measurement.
{"formula": "ZrRu2", "space_group": "P6_3/mmc", "property": "Bader charges", "method": {"name": "r²SCAN, with Bader's analysis of the density", "program": "our DFT code", "known_error": "In our tests on over 100 crystals, our DFT code's and VASP's mean charges of an element differed by 0.01 e in the median, and by about 0.3 e at most, in perchlorates, where our DFT code's match a calculation with all the electrons."}, "notes": ["A Bader charge is not an oxidation state: in a salt it's usually smaller, and in an alloy it also counts how the atoms share the space.", "Our own script averages the atoms' charges, and gives any maximum of the density on a bond between two like atoms of a non-metal or metalloid to those atoms.", "Electrons between the atoms, as in an electride, count as an atom's unless the density has a maximum there."], "caution": "The crystal's structure or ground state is in some doubt; see the notes after the results.", "structure": {"cell": {"a": 5.141, "c": 8.575}, "sites": [["Zr", "4f", "1/3", "2/3", 0.0677], ["Ru", "2a", 0, 0, 0], ["Ru", "6h", 0.8284, 0.6568, 0.25]], "relaxed_in": "r²SCAN", "starting_structure": "a measured one from the Crystallography Open Database"}, "values": {"mean_charges_e": {"Zr": 1.59, "Ru": -0.79}, "mean_basin_volumes_Å3": {"Zr": 13.7, "Ru": 17.7}}, "ground_state": {"method": "r²SCAN", "program": "our DFT code", "energy_above_hull_meV_per_atom": 80, "magnetic_order": "none"}, "notes_on_the_results": {"notes": ["The remaining notes are on the crystal's structure and ground state.", "Learned potentials relaxed some other structures of this formula and put them higher, and DFT didn't calculate them, so one may still be lower."]}, "run_times": {"this_property": ["Our DFT code, r²SCAN single point with Bader charges (12 atoms, 600 k-points): 18 s on 4 vCPUs (AMD EPYC)."]}}